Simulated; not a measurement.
{"formula": "CsPu2Cl11", "space_group": "Ibam", "property": "altermagnetism and spin splitting", "method": {"name": "r²SCAN+U (U = 1 eV on Pu)", "program": "dft", "known_error": "Its classing of a given order agreed with a second analysis for all 137 antiferromagnets in our tests, so it is as sure as the calculated order and structure."}, "notes": ["The values leave out spin–orbit coupling.", "The remaining notes are on the crystal's structure and ground state.", "The moments on plutonium are the spins alone, without the orbital moment, which opposes the spin and is usually as large or larger. The real moments on plutonium, and their order, may be quite different, or they may vanish.", "r²SCAN+U can choose the wrong magnetic order, or give one to a crystal that really has none."], "structure": {"cell": {"a": 12.14, "b": 12.727, "c": 13.924}, "sites": [["Cs", "4a", 0, 0, 0.25], ["Pu", "8j", 0.1288, 0.3291, 0], ["Cl", "4d", 0.5, 0, 0], ["Cl", "8j", 0.243, 0.1682, 0], ["Cl", "16k", 0.007, 0.2512, 0.1257], ["Cl", "16k", 0.2448, 0.4105, 0.1286]], "relaxed_in": "r²SCAN+U (U = 1 eV on Pu)", "starting_structure": "a calculated one from the Alexandria database"}, "values": {"is_altermagnet": false, "largest_spin_moment_within_a_sphere_μB": 3.28, "best_other_order_less_best_altermagnet_meV_per_magnetic_atom": -6.0}, "ground_state": {"method": "r²SCAN+U", "program": "dft", "energy_above_hull_meV_per_atom": 115, "magnetic_order": "antiferromagnetic"}, "notes_on_the_results": {"notes": ["In the calculated order, spins are opposed in all of the Pu–Pu pairs at 5.36 Å and in all at 6.40 Å. The real crystal's pattern can be another.", "It isn't an altermagnet, since an inversion takes one spin's atoms to the other's, which makes the two spins' bands the same at every k-point. Of the orders that were searched, the best altermagnet lies 6 meV per Pu higher. That compares the best order of each sort on the structure and k-points of the search's rougher runs, and so leaves out what each gains by relaxing."]}}